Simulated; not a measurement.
{"material": "A free film of monoclinic (P2₁/c) HfO2 with (110) faces, 3 layers of cations thick, at its crystal's own lattice, bare", "series": ["A free film of monoclinic (P2₁/c) HfO2 with (110) faces, at its crystal's own lattice, bare. What changes is the thickness.", "A free film of HfO2 with faces that come from the fluorite cube's {110}, 3 layers of cations thick, at its crystal's own lattice, bare. What changes is the phase and its face.", "A free film of a compound in the phase monoclinic (P2₁/c) with (110) faces, 3 layers of cations thick, at its crystal's own lattice, bare. What changes is the compound."], "method": "Plane-wave PAW DFT in VASP 6.6.1, with static nuclei and a 600 eV cutoff, on a neutral periodic film of Hf6O12 with 14 Å of vacuum and a dipole correction. It was cut from the crystal's r²SCAN+rVV10 structure (indexed on a cell of 5.087, 5.183 and 5.249 Å at 90.0°, 99.3° and 90.0°), with a face of 5.249 × 7.262 Å at 96.5°. Energies are on a 2×1 k-mesh that is shifted off Γ. Levels are on a 2×2 one with Γ, which can miss a band's edge, and so are HSE06's energies, as differences from r²SCAN+rVV10's. One-shot HSE06 is HSE06's energy and levels on r²SCAN+rVV10's orbitals, without self-consistency. There is no vibrational energy, substrate or electrode. The learned potential PET-MAD, with an electrostatic term of ours, relaxed 474 arrangements of a face on 1 cut between the layers of cations, with the inside held, and then 27 whole films. It also relaxed 2 starts made from the forms that like films take at another thickness or strain, in a smaller cell or in a like compound. With steps from PET-MAD, r²SCAN+rVV10 relaxed 4 structures, and this is the lowest that keeps the phase. The others ended -0.20, -0.44 and -0.73 eV from it. One that only DFT keeps may have little or no barrier against leaving its phase. No larger cell was searched, and no other phase unless this film or a like one fell into it. Every atom was free, with no symmetry. The other functionals' values are single points on that structure and on its crystal's. By our own marks, a film keeps its phase if at most a twentieth of its middle layers' bonds break, as few are new, and as vectors they lie within 0.42 Å of the crystal's on average. A bond that moves by over 1.2 Å counts as broken.", "known_errors": ["r²SCAN+rVV10's bare surface energies, as means over Wulff shapes, against 17 measured on oxides, nearly all by calorimetry on powders: 28% off on average (our mark is 25%), and 7 are too large in size; the changes between them are 79% off (mark 50%), and 37 of 49 go the right way. This missed our marks. The measurements disagree too: monoclinic ZrO2 has 3.45 J/m² by its heat of solution (Radha et al., 2009), and 1.93 by that of adsorbing water (Drazin and Castro, 2015).", "r²SCAN+rVV10's shifts of the outer atoms, against 18 from diffraction on TiO2, Al2O3, MgO and ZnO: 64% off on average (our mark is 40%), and 12 are too large in size; 16 of 18 have the right sign. This missed our marks.", "The crystals' ionisation energies in HSE06, one-shot or self-consistent, against 9 from photoemission on oxides and GaN: 7% off on average (our mark is 10%), and 3 are too large in size; the changes between them are 71% off (mark 50%), and 24 of 27 go the right way. This missed our marks.", "A search with twice the effort, from another seed, found a lower form, by over 0.02 J/m², in 0 of 40 bare films that keep their phase. The largest gain was 0.00 J/m², or 0% of their mean surface energy.", "The records give the forms so found, but a film with no such start may have missed as much.", "In PBEsol, Quantum ESPRESSO's energies for each area differ from VASP's by 1.1% on average, in 82 of our bare films.", "On average over the 348 of our bare HfO2 films that had both, one-shot HSE06 differs from self-consistent HSE06 by 0.3% in the energy for each area, +0.05 eV (+0.6%) in the ionisation energy and +0.13 eV (+2.5%) in the gap.", "Another code, our DFT code, with its own PAW files, puts the polar, antipolar and tetragonal crystals' r²SCAN+rVV10 energies over the monoclinic's within 2.1 meV per cation of VASP's, and within 3.5%."], "doubts": ["Some of these results are doubtful; see the notes after them."], "thickness_at_the_crystal's_density_nm": 0.54, "r²SCAN+rVV10_phase": "Of the 17 bonds that its middle has as cut, it has broken 0, and it has made 0 new. As vectors they lie 0.23 Å from the crystal's. The coordination there is 6.3. So it keeps its phase. It is only metastable, as another film that was found lies 0.73 eV a cell (121 meV per cation) lower in r²SCAN+rVV10, at the same lattice. Of the 17 bonds that that one's middle has as cut, it has broken 5, and it has made 1 new. As vectors they lie 0.96 Å from the crystal's. The coordination there is 5.8. So it has left its phase, as it was cut.", "energies": {"about": "The film's energy over that of its crystal, for the area of its two faces, so it's their mean.", "surface_energy_J_per_m2": {"r²SCAN+rVV10": 2.22, "r²SCAN": 1.994, "PBEsol": 1.874, "LDA": 2.107, "one-shot HSE06": 1.855, "HSE06": 1.849, "spread_as_percent_of_the_main_value": 17}, "the_compound's_usual_phase": "monoclinic (P2₁/c)", "the_film's_energy_over_that_phase's_crystal_meV_per_cation": {"r²SCAN+rVV10": 1749.6, "r²SCAN": 1571.2, "PBEsol": 1476.3, "LDA": 1660.3, "one-shot HSE06": 1461.5, "HSE06": 1457.2}}, "r²SCAN+rVV10_stress": {"about": "The film's stress beyond its crystal's, as the mean of its two faces. It's positive where a face would shrink, and x is along the cell's first axis.", "surface_stress_N_per_m": {"xx": -0.26, "yy": 4.71, "xy": 0.23}}, "levels_eV": {"the_top's_vacuum_over_the_bottom's": {"r²SCAN+rVV10": -0.11, "r²SCAN": -0.11, "PBEsol": -0.08, "LDA": -0.09, "HSE06": -0.12}, "about_the_edges": "Against the vacuum beside each face. The film's own edges are its last filled and first empty levels, wherever in the film they lie. The crystal's edges are those of the bulk, placed by the mean potential at the middle layers' cations, so they leave out surface states and confinement.", "the_film's_own_edges": {"r²SCAN+rVV10": {"top": {"ionisation_energy": 5.39, "electron_affinity": 1.85}, "bottom": {"ionisation_energy": 5.51, "electron_affinity": 1.96}, "gap": 3.55}, "one-shot HSE06": {"top": {"ionisation_energy": 6.16, "electron_affinity": 1.66}, "bottom": {"ionisation_energy": 6.27, "electron_affinity": 1.77}, "gap": 4.5}, "HSE06": {"top": {"ionisation_energy": 6.07, "electron_affinity": 1.69}, "bottom": {"ionisation_energy": 6.2, "electron_affinity": 1.81}, "gap": 4.38}}, "the_crystal's_edges": {"r²SCAN+rVV10": {"top": {"ionisation_energy": 6.02, "electron_affinity": 1.46}, "bottom": {"ionisation_energy": 6.13, "electron_affinity": 1.57}, "gap": 4.56}, "one-shot HSE06": {"top": {"ionisation_energy": 6.75, "electron_affinity": 1.0}, "bottom": {"ionisation_energy": 6.86, "electron_affinity": 1.11}, "gap": 5.75}, "HSE06": {"top": {"ionisation_energy": 6.68, "electron_affinity": 1.02}, "bottom": {"ionisation_energy": 6.8, "electron_affinity": 1.14}, "gap": 5.65}}}, "r²SCAN+rVV10_structure": {"about": "Coordinations are Hoppe's effective ones, with their weighted bond lengths. An anion's charge is Bader's, with its hydrogens'. A face's anions are those down to 1.2 Å under its outer layer of cations.", "space_group_within_0.05_A": "P1", "its_cut_leaves_two_like_faces": false, "the_crystal": {"coordination": 6.8, "bond_A": 2.125, "bader_charge_e": 2.65, "anions": ["4 O on 3 cations at 2.08 Å, -1.30 e", "4 O on 4 cations at 2.19 Å, -1.35 e"]}, "layers_of_cations_from_the_top": {"coordination": [4.5, 6.3, 5.2], "bond_A": [2.034, 2.13, 2.063], "bader_charge_e": [2.57, 2.63, 2.58]}, "spacings_between_them_A": [1.987, 1.431], "their_changes_from_the_crystal's_percent": [-5.5, -4.9], "each_face's_anions_and_any_foreign_ones_inside": {"top": ["2 O on 2 cations at 2.02 Å, -1.26 e", "2 O on 3 cations at 2.18 Å, -1.34 e"], "bottom": ["1 O on 2 cations at 2.00 Å, -1.25 e", "4 O on 3 cations at 2.12 Å, -1.31 e"]}, "cell_A": [[5.249, 0.0, 0.0], [-0.822, 7.215, 0.0], [0.0, 0.0, 18.6]], "fractional_positions": {"O": "0.8623 0.2595 0.6242; 0.0497 0.7656 0.5771; 0.5791 0.7847 0.5734; 0.4163 0.3931 0.5687; 0.6351 0.0834 0.5000; 0.1231 0.0660 0.4959; 0.8021 0.4634 0.4878; 0.3022 0.5637 0.4469; 0.9741 0.7891 0.3998; 0.4946 0.9089 0.3933; 0.1318 0.2668 0.3827; 0.6627 0.2981 0.3758", "Hf": "0.7590 0.5106 0.5884; 0.8643 0.0078 0.5785; 0.3300 0.8260 0.4890; 0.4125 0.3032 0.4642; 0.8381 0.0441 0.4051; 0.9588 0.5063 0.3943"}}, "notes_on_the_results": {"doubts": ["Any faces with which it leaves its phase are passed over, so its faces needn't be those that it has at other thicknesses.", "No barrier towards the lower film was calculated, so this one may only rest on a shoulder on the way there."]}, "run_times": ["a crystal's r²SCAN+rVV10 relaxation in VASP, with steps from PET-MAD, 3 runs (12 to 24 atoms): 415 to 482 s each on 16 vCPUs (AMD EPYC).", "a search of the faces with the learned potential PET-MAD, 2 runs (18 atoms): 94 to 213 s each on 16 vCPUs (Intel Xeon).", "a film's r²SCAN+rVV10 relaxation in VASP, with steps from PET-MAD, 4 runs (18 atoms): 202 to 683 s each on 8 vCPUs (AMD EPYC, Intel Xeon).", "relaxations with the learned potential PET-MAD (18 atoms): 28 s on 8 vCPUs (AMD EPYC).", "a film's single points in VASP, in r²SCAN+rVV10, r²SCAN, PBEsol and the LDA, with Bader's charges by critic2 (18 atoms): 226 s on 8 vCPUs (AMD EPYC).", "a film's one-shot HSE06 single point in VASP, after one in r²SCAN+rVV10 (18 atoms): 214 s on 16 vCPUs (Intel Xeon).", "a film's HSE06 single point in VASP, after one in r²SCAN+rVV10 (18 atoms): 868 s on 16 vCPUs (AMD EPYC).", "a crystal's single points in VASP, in r²SCAN+rVV10, r²SCAN, PBEsol and the LDA, with Bader's charges by critic2 (12 atoms): 161 s on 8 vCPUs (AMD EPYC).", "a crystal's one-shot HSE06 single point in VASP, after one in r²SCAN+rVV10, 2 runs (12 atoms): 135 to 168 s each on 8 vCPUs (AMD EPYC).", "a crystal's HSE06 single point in VASP, after one in r²SCAN+rVV10, 2 runs (12 atoms): 583 to 1,142 s each on 32 vCPUs (AMD EPYC).", "a crystal's single points in VASP, in r²SCAN+rVV10, r²SCAN, PBEsol and the LDA, with Bader's charges by critic2 (12 atoms): 176 s on 16 vCPUs (AMD EPYC).", "a crystal's r²SCAN+rVV10 relaxation in VASP, with steps from PET-MAD, 6 runs (12 atoms): 264 to 519 s each on 8 vCPUs (AMD EPYC)."]}